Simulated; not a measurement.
{"formula": "SrCa2Ni9", "space_group": "R-3m", "property": "magnetic moments under pressure", "method": {"name": "r²SCAN, from cells of slightly less and more volume with the shape and atoms relaxed, at 0 K", "program": "dft", "known_error": "In our tests of r²SCAN on three strongly magnetic metals, the net moment's fall with pressure was within 12% of the measured one in two of them, but three times too small in YFe₂, and in 29 crystals whose d ln m/d ln V was 1 or more, another meta-GGA found no magnetic order in half, and typically differed by a factor of two in the rest."}, "notes": ["The remaining notes are on the crystal's structure and ground state.", "r²SCAN can give a metal moments that are too large, or that the real one lacks, and can choose the wrong order."], "caution": "The crystal's structure or ground state is in some doubt; see the notes after the results.", "values": {"log_moment_slope_with_log_volume": 1.61, "hydrostatic_bulk_modulus_GPa": 110}, "structure": {"cell": {"a": 5.019, "c": 24.02}, "sites": [["Sr", "3a", 0, 0, 0], ["Ca", "6c", 0, 0, 0.141], ["Ni", "3b", 0, 0, 0.5], ["Ni", "6c", 0, 0, 0.3319], ["Ni", "18h", 0.165, 0.835, 0.4145]], "relaxed_in": "r²SCAN", "starting_structure": "a calculated one from the Alexandria database"}, "ground_state": {"method": "r²SCAN", "program": "dft", "energy_above_hull_meV_per_atom": 26, "magnetic_order": "ferromagnetic", "kind_of_order_is_decided_in_this_method": false}, "notes_on_the_results": {"notes": ["With 2% less and more volume (steps of 0.02 in ln V), and the shape and atoms relaxed, in the same magnetic order, the pressure changes by +2.30 and −2.09 GPa, which is a bulk modulus of 110 GPa. Each 1% of volume changes a by 0.35% and c by 0.29%.", "The integral of the spin density's size, which is 0.42 μB per atom, changes by −3.19% when squeezed and by +3.27% when stretched, so d ln m/d ln V is 1.61. The net moment changes by −0.096 and +0.099 μB per formula unit.", "The remaining notes are on the crystal's structure and ground state.", "The magnetic order is undecided, since the lowest states are too close to rank with confidence."]}, "run_times": {"this_property": ["r²SCAN relaxation in a fixed cell, 5 runs (12 atoms, 500 k-points, spin-polarised): from 24 s (3 steps) to 75 s (4 steps) on 16 vCPUs (Intel Xeon), summing to 3.6 min."]}}